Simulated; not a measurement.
{"fragment": "CN", "formula": "CN", "face": "δ-Ni₂Si(100)", "about": "Part of a network of reactions for the thermal atomic layer deposition of Ni2Si on itself. The slab was cut from the crystal at rev-vdW-DF2's lattice (a = 5.016, b = 3.715, c = 7.040 Å), and is 6.9 Å thick, with its lowest 44% of atoms held and Ni outermost. In rev-vdW-DF2 it had the lowest surface energy, by only 1 to 3%, of 57 endings of 9 low-index faces that aren't polar, each in its smallest cell, at chemical potentials midway between those of the film's equilibria with its two neighbouring solids. In rev-vdW-DF2's tests of this slab with Cl, CO and an adatom, a finer k-mesh than the energies' moved an energy of adsorption by up to 0.007 eV (0.5%), a wider cell (where the site was the same) by 0.009 eV (0.7%), and more held layers by 0.07 eV (5.0%), where the percentages are of those energies' mean size. The film is taken to be this form of the crystal, though it may grow in another, or be amorphous.", "method": "Plane-wave PAW DFT. rev-vdW-DF2 made the structures and vibrations, from starts that learned potentials proposed, and r²SCAN+rVV10, optB88-vdW and RPBE are single points on those structures. optB88-vdW is close kin to rev-vdW-DF2, so their agreement shows little, and RPBE has no dispersion, so it binds large fragments too weakly. A star marks what is adsorbed. Each fragment is alone in its cell on a clean face, where a film that grows is crowded and rough. Energies are electronic, with no zero-point energy unless they say so. The slab is Ni48Si24, with its lowest 32 atoms held, in a cell of 1.05 nm² by 22.5 Å, with a dipole correction. Its k-mesh is 2×2 shifted for structures and 3×3 for energies, which are extrapolated from a Gaussian smearing of 0.2 eV. Each energy had a search for lower electronic states. rev-vdW-DF2's also tested for a magnet, and the other methods have spin only where it found one. Free molecules and solids were relaxed in rev-vdW-DF2 too, in cells and meshes of their own, and each method has one cutoff for them and the slab. Atoms count as bonded within 1.22 times the sum of their covalent radii plus 0.1 Å, and hollows of different stacking aren't told apart. Wavenumbers are with the slab held still, so by the reduced mass the stretch of a bond to one of its atoms is too low, by up to about half where that atom is much the lighter.", "search": "The learned potential PET-MAD relaxed 40 starts, which were made by docking it at random sites. It then tried 16 changes to the lowest. Another learned potential relaxed 48 more starts. DFT relaxed 2 of the proposed structures.", "known_errors": ["Against 9 binding energies of H, O and small molecules on Ru, Rh and Ir, derived from measurements, the mean absolute error was 0.33 eV (29% of the mean size) in rev-vdW-DF2, 0.49 (43%) in r²SCAN+rVV10, 0.33 (29%) in optB88-vdW and 0.29 (25%) in RPBE. In rev-vdW-DF2, all of them were too strong. RPBE's error is mostly that of NH₃ and two alkanes, which it binds too weakly or not at all. In rev-vdW-DF2, 7 differences between them of over 0.2 eV (0.61 on average) were 25% off, and 100% had the right sign. So rev-vdW-DF2 missed our pass mark (0.2 eV and 25%, with differences under 50% off and 85% right in sign). Trends between faces are barely tested. No measured case had a halogen, a precursor or a large ligand, or was on Mo or a compound.", "A random 75 early fragments were searched again, about three times as hard and from another seed. In rev-vdW-DF2 that found a state over 0.1 eV lower (3% of a mean formation energy) in 6 of them, by at most 0.8 eV. The larger ones among them had had about 50 to 65 starts on PET-MAD, where later ones have 112."], "formation_energy_eV": {"reaction": "CH4(g) + NH3(g) → CN* + 3.5 H2(g)", "rev-vdW-DF2": 1.95, "r²SCAN+rVV10": 2.12, "optB88-vdW": 1.88, "RPBE": 2.44, "range": "0.56 eV, 27% of their mean size (0.24 eV without RPBE)", "signs": "agree"}, "in_rev-vdW-DF2": {"bonded": "C to 1 Ni; N to 1 Ni", "bonds_to_the_slab_Å": {"C1–Ni(s)": [1.84], "N2–Ni(s)": [1.96]}, "own_bonds_Å": {"C1–N2": 1.19}, "bader_charge_e": -0.62, "bader_charges_e": {"C1": 0.65, "N2": -1.26}, "work_function_eV": {"clean": 4.95, "with_it": 5.44}, "d_band_centre_of_the_bonded_atoms_when_clean_eV": -1.33, "largest_move_of_a_slab_atom_Å": 0.34, "wavenumbers_cm-1": "109 250 331 332 412 1903", "poses_and_their_eV_above_it_on_the_structures_mesh": [["C to 1 Ni; N to 1 Ni", 0.0], ["C to 2 Ni; N to 1 Ni", 0.46]], "structure_Å": "C1 0.00 0.00 1.31; N2 0.76 -0.83 1.72; Ni(s) -0.87 1.05 0.07; Ni(s) 1.69 -1.38 0.09"}, "run_times": ["a search for a fragment's poses with the learned potential PET-MAD (74 atoms): 157 s on 16 vCPUs (AMD EPYC).", "relaxations with a learned potential, and not DFT (74 atoms): 6 s on one shared H100.", "rev-vdW-DF2 relaxation of a slab, 3 runs (72 to 74 atoms): 23 to 70 s each on 16 vCPUs (AMD EPYC).", "rev-vdW-DF2 single point on a slab, with a search for lower electronic states, 3 runs (72 to 74 atoms): 21 to 200 s each on 16 vCPUs (AMD EPYC).", "r²SCAN+rVV10 single point on a slab, with a search for lower electronic states, 2 runs (72 to 74 atoms): 89 to 100 s each on 16 vCPUs (AMD EPYC).", "optB88-vdW single point on a slab, with a search for lower electronic states, 2 runs (72 to 74 atoms): 32 to 63 s each on 16 vCPUs (AMD EPYC).", "RPBE single point on a slab, with a search for lower electronic states, 2 runs (72 to 74 atoms): 26 to 36 s each on 16 vCPUs (AMD EPYC).", "rev-vdW-DF2 force constants of an adsorbate by finite differences in the DFT code (74 atoms): 126 s on 16 vCPUs (AMD EPYC)."]}